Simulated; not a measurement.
{"formula": "MgHgTe2", "space_group": "P3m1", "property": "band gap", "method": {"name": "HSE06, without phonons or spin–orbit coupling, but for the values that name the coupling", "program": "dft", "known_error": "In our tests on 150 semiconductors to which it gave 1 to 4 eV, HSE06 missed the measured gap by 0.3 eV on average, and was up to about 1 eV too narrow in ionic ones."}, "notes": ["The change that spin–orbit coupling makes to the gap is from HSE06 made self-consistent with it.", "In our tests on 16 gaps under 4 eV, HSE06 with the coupling was 0.2 eV narrower than measured on average, and it can be 1 eV narrower in an ionic crystal."], "caution": "The crystal's structure or ground state is in some doubt; see the notes after the results.", "values": {"band_gap_eV": 1.04, "gap_type": "direct", "valence_top_at": "Γ", "conduction_bottom_at": "Γ", "least_direct_gap_eV": 1.04, "band_gap_with_spin_orbit_eV": 0.77, "least_direct_gap_with_spin_orbit_eV": 0.77}, "structure": {"cell": {"a": 4.399, "c": 7.335}, "sites": [["Mg", "1a", 0, 0, 0], ["Hg", "1b", "1/3", "2/3", 0.4663], ["Te", "1b", "1/3", "2/3", 0.8374], ["Te", "1c", "2/3", "1/3", 0.2739]], "relaxed_in": "r²SCAN+rVV10", "starting_structure": "a calculated one from the Alexandria database"}, "ground_state": {"method": "r²SCAN+rVV10", "program": "dft", "energy_above_hull_meV_per_atom": 78, "band_gap_eV": 0.78, "band_gap_with_spin_orbit_eV": 0.52, "magnetic_order": "none"}, "notes_on_the_results": {"notes": ["The remaining notes are on the crystal's structure and ground state.", "Another structure of this formula, one from Alexandria in space group R3m, lies 67 meV per atom below the crystal."]}, "run_times": {"this_property": ["HSE06 single point with band energies, 2 runs (4 atoms): 7 s (36 k-points, bands at 1 k-point) and 22 s (144 k-points, bands at 2 k-points) on 16 vCPUs (AMD EPYC).", "HSE06+SOC single point with band energies (4 atoms, 36 k-points, bands at 1 k-point): 37 s on 16 vCPUs (AMD EPYC).", "Together these used 18 vCPU-minutes."]}}